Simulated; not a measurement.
{"title": "The residual resistivity of TaSi2 (C40) with Si on sites of Ta, 12.2 for each 100 of all its sites, which is 37% of its Ta sites", "composition, at.%": {"Ta": 21.2, "Si": 78.8}, "the perfect crystal": "TaSi2 (C40), P6_222 (180)", "series": ["The residual resistivity of TaSi2 (C40) with Si on sites of Ta", "The residual resistivity of TaSi2 (C40) with defects, about 12 for each 100 of all the crystal's sites", "The residual resistivity of silicides with Si on sites of the other element, about 12 for each 100 of all the crystal's sites"], "method": "The Kubo–Greenwood formula, summed by our own script on the levels and velocities of plane-wave PAW DFT in VASP 6.6.1, in r²SCAN, PBEsol and LDA, all on structures that PBEsol relaxed at 400 eV on 2×2×2 k-points. Each method has one self-consistent run on each cell, on 8 other inequivalent k-points, at 400 eV, with a Gaussian smearing of 0.1 eV and the PBE PAW datasets Si and Ta. The runs have no spin, and no moments were tried. A periodic cell conducts perfectly by itself, so each one's conductivity, as a mean over directions, was summed with an added scattering rate η of 0.1 to 0.5 eV (a Lorentzian's half width), and fitted to 1/(ρ + aη) + cη. The result is the cells' mean ρ, and the extrapolation is our own. The atoms are at rest, so it leaves out phonons, as well as grain boundaries, surfaces, spin–orbit coupling and localisation beyond the cell.", "structures found by": "Three supercells of different shapes each had 63 Ta and 126 Si sites. In each, 23 random Ta atoms were replaced by Si. Each cell was shaken and relaxed on the learned potential PET-MAD, and PBEsol then relaxed its atoms and its cell. The disorder is frozen in, and wasn't annealed. We didn't calculate whether the crystal would hold so much, or would hold it in this form, so a real film may instead have other defects, clusters or a second phase.", "our tests": "We compared about 680 of our results with about 3 defects for each 100 sites, in PBEsol, with the dilute limit by another method and program, which they needn't match exactly. In hosts with ample carriers, about 530 defects with no spin gave a median of 0.99 times that limit, with four fifths between 0.78 and 1.22 times, and all between 0.3 and 2.5. Another 70 weak scatterers, whose limit is under 5 µΩ·cm, gave 0.8 to 2.3 times, and 34 that were run with spin 0.2 to 1.9. In semimetals and other hosts with few carriers, 46 gave 0.1 to 3.3 times. That leaves out the cases that we call unresolved and ten whose guests lay in another place, and no larger amount was compared. The functionals share these errors, so their spread is no bound on them.", "lab check": "This method narrowly passed its lab check on crystals. r²SCAN (or PBEsol, for three with moments) was off by a factor of 1.32 on average, where our limit for passing is 1.35, against the measured residual resistivities of 21 crystals with 2 to 26% of vacancies or solutes. It gave 0.6 to 1.3 times the measured value, but 3.5 times for one nitride whose perfect crystal is unstable. It put in the right order all ten pairs that differ only in amount, and whose measured values differ by over 20%. None had interstitials or exchanged atoms, and none was of NiAl, TiN, Ru, Mo, Rh or Ir.", "doubts": ["Some of these results are doubtful; see the notes after them."], "results": {"r²SCAN": {"the residual resistivity, in µΩ·cm": 173, "the same from each cell alone, µΩ·cm": [178, 161, 180], "the same from η of 0.2 to 0.6 eV, µΩ·cm": 170, "the same for the perfect crystal, which should give zero, µΩ·cm": 5.6, "states at the Fermi level, per eV and atom": 0.29, "the perfect crystal's states there": 0.34}, "PBEsol": {"the residual resistivity, in µΩ·cm": 163, "the same from each cell alone, µΩ·cm": [166, 152, 170], "the same from η of 0.2 to 0.6 eV, µΩ·cm": 160, "the same for the perfect crystal, which should give zero, µΩ·cm": 6.5, "states at the Fermi level, per eV and atom": 0.32, "the perfect crystal's states there": 0.38}, "LDA": {"the residual resistivity, in µΩ·cm": 164, "the same from each cell alone, µΩ·cm": [167, 153, 171], "the same from η of 0.2 to 0.6 eV, µΩ·cm": 161, "the same for the perfect crystal, which should give zero, µΩ·cm": 6.4, "states at the Fermi level, per eV and atom": 0.32, "the perfect crystal's states there": 0.37}}, "the methods' range, as % of their mean": 6, "the resistivity over the number of defects for each 100 of all the sites, µΩ·cm": {"r²SCAN": 14, "PBEsol": 13, "LDA": 13}, "each element's rough share of the states at the Fermi level within the atoms' spheres, in r²SCAN, %": {"Ta": 60, "Si": 40}, "the relaxed cells, in PBEsol": {"density, g/cm³": 6.81, "the perfect crystal's density, g/cm³": 9.16, "swelling over the perfect crystal with as many sites, % by volume (unsure by 0.5 points or more)": 2.9, "the largest principal strain of any cell against the perfect crystal, at equal volumes, % (unsure by up to 2 points)": 1.0, "rms move of the atoms from their sites, Å": 0.45, "shortest and typical distance from an atom of the first element to the nearest of the second, Å": {"Ta–Ta": [3.07, 3.23], "Ta–Si": [2.5, 2.59], "Si–Si": [2.27, 2.46]}}, "the first cell": {"vectors, Å": [[-11.977, 4.22, 0.017], [2.389, 4.146, -13.266], [-7.131, -12.528, -6.656]], "atoms, Å": [["Si", -15.27, -6.1, -5.92], ["Si", -9.14, -3.9, -16.67], ["Si", -9.63, -1.18, -16.5], ["Si", -13.27, -0.63, -14.34], ["Si", -13.08, -4.75, -5.53], ["Si", -12.09, -2.6, -16.77], ["Si", -8.39, -3.34, -14.28], ["Si", -13.16, -7.71, -5.47], ["Si", -10.25, -6.08, -13.5], ["Si", -7.14, -8.95, -9.56], ["Si", -7.23, -5.63, -9.88], ["Si", -10.85, -4.82, -7.66], ["Si", -8.39, -4.76, -12.13], ["Si", -9.73, -6.84, -9.94], ["Si", -6.11, -7.54, -7.82], ["Si", -8.16, -7.76, -11.53], ["Si", -4.78, -1.32, -16.57], ["Si", -8.44, -0.59, -14.36], ["Si", -8.35, -4.79, -5.48], ["Si", -7.07, -2.64, -16.56], ["Si", -3.57, -3.43, -14.36], ["Si", -8.46, -7.64, -5.48], ["Si", -12.47, -1.71, -12.09], ["Si", -9.75, -1.41, -9.97], ["Si", -13.28, -0.69, -7.76], ["Si", -10.48, -0.25, -12.09], ["Si", -12.04, -2.92, -9.95], ["Si", -8.39, -3.49, -7.68], ["Si", -10.72, -3.52, -12.14], ["Si", -9.67, -1.34, -3.4], ["Si", -10.88, 3.52, -14.41], ["Si", -10.75, -0.63, -5.57], ["Si", -11.98, -2.77, -3.33], ["Si", -5.96, 0.73, -14.36], ["Si", -10.85, -3.47, -5.51], ["Si", -14.54, -4.78, -10.92], ["Si", -14.42, -1.39, -9.99], ["Si", -6.07, -4.93, -7.73], ["Si", -3.67, -4.72, -12.21], ["Si", -4.78, -6.85, -10.0], ["Si", -13.19, -3.5, -7.76], ["Si", -14.59, -2.74, -12.11], ["Si", -14.4, -1.36, -3.38], ["Si", -3.64, -0.61, -14.35], ["Si", -3.56, -4.87, -5.54], ["Si", -2.43, -2.78, -16.61], ["Si", -10.8, 0.88, -14.37], ["Si", -15.66, -3.51, -5.56], ["Si", -6.04, -2.49, -8.13], ["Si", -4.74, -1.34, -9.84], ["Si", -8.47, -0.67, -7.74], ["Si", -5.91, -0.58, -12.14], ["Si", -7.28, -3.11, -10.06], ["Si", -3.48, -3.55, -7.72], ["Si", -6.02, -3.39, -12.15], ["Si", -4.76, -1.34, -3.38], ["Si", -5.81, 2.65, -12.9], ["Si", -5.94, -1.07, -6.27], ["Si", -7.17, -2.93, -3.32], ["Si", -1.19, 0.67, -14.47], ["Si", -6.01, -3.46, -5.55], ["Si", -10.11, 2.48, -12.3], ["Si", -8.76, 1.73, -7.44], ["Si", -7.19, -0.62, -9.79], ["Si", -7.5, 2.93, -9.03], ["Si", -10.93, 3.61, -7.92], ["Si", -7.94, 3.66, -12.21], ["Si", -9.62, 1.36, -9.98], ["Si", -5.54, 1.25, -6.74], ["Si", -8.19, 0.76, -12.16], ["Si", -8.18, -0.18, -1.74], ["Si", -6.96, -0.48, -3.78], ["Si", -7.48, 2.81, -2.79], ["Si", -10.92, 3.55, -1.17], ["Si", -8.41, 3.85, -5.74], ["Si", -9.6, 1.5, -3.27], ["Si", -5.93, 0.74, -1.15], ["Si", -8.51, 0.67, -5.3], ["Si", -11.83, 2.61, -10.16], ["Si", -3.49, -0.53, -7.84], ["Si", -1.11, -0.66, -12.26], ["Si", -2.41, -3.08, -9.98], ["Si", -10.89, 0.61, -7.77], ["Si", -13.23, 0.81, -12.17], ["Si", -11.87, 2.72, -3.36], ["Si", -3.63, -0.57, -1.21], ["Si", -1.2, -0.65, -5.65], ["Si", -2.4, -3.08, -3.39], ["Si", -8.41, 4.89, -14.46], ["Si", -13.22, 0.68, -5.62], ["Si", -6.48, 1.53, -10.67], ["Si", -2.24, -0.6, -10.03], ["Si", -1.85, 3.04, -9.95], ["Si", -5.7, 3.61, -7.63], ["Si", -3.35, 3.5, -12.17], ["Si", -4.21, 2.11, -10.22], ["Si", -1.18, 0.67, -7.9], ["Si", -3.37, 0.72, -12.1], ["Si", -6.51, 2.43, -4.95], ["Si", -2.29, -0.65, -3.36], ["Si", -9.82, -10.14, -10.19], ["Si", -13.15, -8.96, -7.73], ["Si", -10.51, -8.66, -12.25], ["Si", -4.89, 1.33, -3.41], ["Si", -1.28, 0.71, -1.18], ["Si", -3.45, 0.74, -5.44], ["Si", -4.93, 4.67, -10.53], ["Si", -12.2, -5.24, -16.94], ["Si", -15.24, -4.83, -14.73], ["Si", -13.32, -4.93, -19.07], ["Si", -7.12, 5.59, -10.12], ["Si", -10.86, -7.84, -15.11], ["Si", -5.97, 5.22, -12.85], ["Si", -16.19, -6.28, -11.65], ["Si", -11.86, -5.62, -9.95], ["Si", -15.2, -4.57, -8.63], ["Si", -12.54, -5.12, -12.22], ["Si", -14.31, -7.17, -10.0], ["Si", -10.75, -7.63, -7.76], ["Si", -13.18, -7.61, -12.23], ["Si", 1.05, 2.17, -7.25], ["Si", -9.47, 6.7, -9.89], ["Si", -8.36, -8.85, -14.27], ["Si", 1.12, 3.48, -12.23], ["Si", 0.04, 1.16, -10.03], ["Si", -8.36, 5.15, -7.85], ["Si", -10.8, 4.96, -12.28], ["Si", -6.21, -10.72, -6.97], ["Si", -17.09, -5.99, -8.97], ["Si", -8.56, -8.88, -7.67], ["Si", -6.01, -8.9, -11.84], ["Si", -0.11, 1.17, -3.28], ["Si", -15.47, -7.76, -7.81], ["Si", -11.03, 4.77, -5.49], ["Si", -14.36, -3.39, -16.43], ["Si", -14.43, -1.05, -16.59], ["Si", -6.11, -4.7, -14.31], ["Si", -5.99, -8.89, -5.46], ["Si", -5.12, -6.86, -16.43], ["Si", -13.15, -3.41, -14.15], ["Si", -15.79, -3.77, -18.29], ["Si", -7.9, -6.53, -14.14], ["Si", -6.59, -8.86, -15.97], ["Si", -7.32, -5.6, -16.49], ["Si", -10.89, -4.36, -15.08], ["Si", -8.39, -4.87, -18.87], ["Si", -9.35, -6.98, -16.76], ["Si", -5.45, -7.94, -14.0], ["Si", -1.14, 4.81, -12.18], ["Ta", -10.84, -1.88, -14.23], ["Ta", -8.45, -6.16, -7.63], ["Ta", -10.85, -6.25, -5.43], ["Ta", -5.99, -1.99, -14.33], ["Ta", -4.89, -4.12, -16.52], ["Ta", -10.79, -2.08, -7.73], ["Ta", -9.6, -4.15, -9.85], ["Ta", -13.19, -2.07, -5.56], ["Ta", -8.35, 2.2, -14.41], ["Ta", -7.2, 0.05, -16.56], ["Ta", -6.1, -6.19, -12.17], ["Ta", -3.65, -6.29, -7.75], ["Ta", -6.02, -6.24, -5.52], ["Ta", -1.22, -2.09, -14.44], ["Ta", -12.0, 0.06, -16.57], ["Ta", -8.31, -1.87, -12.07], ["Ta", -4.84, -4.09, -9.9], ["Ta", -8.38, -2.02, -5.5], ["Ta", -3.61, 2.13, -14.41], ["Ta", -4.81, -4.17, -3.36], ["Ta", -10.76, 2.17, -5.67], ["Ta", -3.58, -1.99, -12.1], ["Ta", -1.22, -2.11, -7.85], ["Ta", -12.03, -0.05, -9.97], ["Ta", -3.53, -2.06, -5.54], ["Ta", -1.26, -2.07, -1.26], ["Ta", -11.99, 0.0, -3.39], ["Ta", -3.34, 2.21, -7.74], ["Ta", -10.75, -10.38, -7.8], ["Ta", -8.44, 6.26, -12.28], ["Ta", -12.97, -6.19, -14.52], ["Ta", -13.2, -6.27, -7.7], ["Ta", -11.95, -8.39, -10.01], ["Ta", -1.09, 2.07, -12.32], ["Ta", -9.55, 4.09, -10.14], ["Ta", -1.14, 2.12, -5.6], ["Ta", -9.65, 4.21, -3.38], ["Ta", -6.01, -6.23, -18.8], ["Ta", -3.64, -6.17, -14.43], ["Ta", -10.72, -6.3, -18.86]]}, "notes_on_the_results": {"doubts": ["In the relaxation up to 18% of a cell's atoms on sites moved by over 0.6 Å, so the lattice has partly rebuilt itself, and the name says only how it began."]}, "run_times": ["relaxations with the learned potential PET-MAD, and not DFT, 4 runs (189 atoms): 24 to 246 s each on 4 vCPUs (AMD EPYC).", "PBEsol relaxation, in VASP, 8 runs (189 atoms): 572 to 2,338 s each on 32 vCPUs (AMD EPYC, Intel Xeon).", "r²SCAN single point with optical matrix elements, in VASP, 6 runs (189 atoms): 796 to 1,788 s each on 32 vCPUs (AMD EPYC, Intel Xeon).", "PBEsol single point with optical matrix elements, in VASP, 6 runs (189 atoms): 645 to 1,097 s each on 32 vCPUs (AMD EPYC).", "LDA single point with optical matrix elements, in VASP, 6 runs (189 atoms): 463 to 1,796 s each on 32 vCPUs (AMD EPYC)."]}